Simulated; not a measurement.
{"formula": "Sr2PdAu4Ga3", "space_group": "P-4m2", "property": "Mössbauer parameters", "of": {"nucleus": "197Au"}, "method": {"name": "r²SCAN", "program": "dft", "known_error": "Those of linear gold(I) were 11 to 38% too small, and those of square-planar gold(III) up to 1.9 mm/s off, most of all where the measured one is near zero."}, "notes": ["Spin–orbit coupling is left out, which can move the gradients at and beside Au. In our tests it moved some heavy elements' by next to nothing, and Bi's in Bi₂Se₃ by over half.", "The line was fitted to shifts from −1.47 to +2.45 mm/s, so one outside that range may be further off."], "values": {"sites": {"Au1": {"isomer_shift_mm_per_s": null, "quadrupole_splitting_mm_per_s": 0.57, "Vzz_1e21_V_per_m2": 5.42, "asymmetry": 0, "Vzz_axis": "along c"}, "Au2": {"isomer_shift_mm_per_s": null, "quadrupole_splitting_mm_per_s": 0.47, "Vzz_1e21_V_per_m2": 4.43, "asymmetry": 0, "Vzz_axis": "along c"}, "Au3": {"isomer_shift_mm_per_s": null, "quadrupole_splitting_mm_per_s": -1.06, "Vzz_1e21_V_per_m2": -9.96, "asymmetry": 0.1, "Vzz_axis": "along c (towards a neighbouring Ga)"}}}, "structure": {"cell": {"a": 4.453, "c": 10.782}, "sites": [["Sr", "2g", 0, 0.5, 0.2452], ["Pd", "1a", 0, 0, 0], ["Au", "1c", 0.5, 0.5, 0.5], ["Au", "1d", 0, 0, 0.5], ["Au", "2g", 0, 0.5, 0.8582], ["Ga", "1b", 0.5, 0.5, 0], ["Ga", "2g", 0, 0.5, 0.6239]], "relaxed_in": "r²SCAN", "starting_structure": "a calculated one from the Alexandria database"}, "ground_state": {"method": "r²SCAN", "program": "dft", "energy_above_hull_meV_per_atom": 82, "magnetic_order": "none"}, "notes_on_the_results": {"notes": ["The parameters are for atoms at rest. Velocities are for the γ ray of 77.3 keV. The splitting has the sign of eQVzz, for the ground level's tabulated quadrupole moment Q of +547 mb (Stone, IAEA, INDC(NDS)-0833, 2021). A site's number counts its element's sites in the structure's order.", "At Au1 the isomer shift comes out as +3.63 mm/s.", "At Au2 the isomer shift comes out as +3.59 mm/s.", "At Au3 the isomer shift comes out as +4.57 mm/s.", "By Löwdin's projections in the DFT code, Au1's d orbitals hold 9.60 electrons, and dxy + dx²−y² − (dxz + dyz)/2 − dz² is 0.00, with z along the axis of Vzz; Au2's d orbitals hold 9.60 electrons, and dxy + dx²−y² − (dxz + dyz)/2 − dz² is 0.00, with z along the axis of Vzz; Au3's d orbitals hold 9.62 electrons, and dxy + dx²−y² − (dxz + dyz)/2 − dz² is +0.04, with z along the axis of Vzz. These counts move charge from anions to cations, so they compare only between sites with like neighbours, and to about 0.03 electron. A positive imbalance makes Vzz more positive, but uneven p orbitals, which aren't counted, often outweigh it.", "The isomer shift is against a source in Pt, from the density at the nucleus by a straight line that is fitted to the measured shifts of 12 sites. It misses those by nearly a fifth of their range, so the shift isn't given as a value."]}, "run_times": {"this_property": ["r²SCAN single point with electric field gradients (10 atoms, 1,960 k-points): 1.8 min on 4 vCPUs (Intel Xeon).", "r²SCAN single point with electric field gradients on a coarser k-mesh as a check (10 atoms, 864 k-points): 49 s on 4 vCPUs (Intel Xeon).", "r²SCAN single point (10 atoms, 384 k-points): 76 s on 4 vCPUs (Intel Xeon).", "Together these used 15 vCPU-minutes."]}}